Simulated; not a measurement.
{"formula": "CdZnTeSe", "space_group": "Cc", "property": "second-order optical susceptibility", "method": {"name": "r²SCAN perturbation theory to third order, for the electrons at low frequency with the ions held, on the structure from r²SCAN+rVV10", "program": "The DFT code, with our own scripts for the figures over directions", "known_error": "In our tests on CdTe, ZnGeP₂, GaAs and ZnO, whose gaps in r²SCAN are under 1.5 eV, the largest entries were 1.2, 1.2, 1.35 and 3.2 times those measured with infrared light (ZnO's by Zu et al., arXiv:2304.14532), and a smaller entry was far rougher."}, "notes": ["The response has local fields but no excitons, and keeps r²SCAN's own gap, which is about 1.3 eV on its k-mesh, though a mesh can miss the band edges.", "d is half of χ⁽²⁾, in Voigt's notation with x along a, y along b and z normal to both. Symmetry, and Kleinman's at low frequency, gives the entries that aren't listed, and all change sign in the inverted crystal.", "A powder's d is Kurtz and Perry's root mean square over orientations, which ignores phase matching. The largest d is a size, without its sign.", "The values leave out spin–orbit coupling.", "The remaining notes are on the crystal's structure and ground state.", "The gap in r²SCAN+rVV10 is typically 20 to 30% too narrow, by our tests.", "With spin–orbit coupling a gap in r²SCAN+rVV10 is usually too narrow, so it needn't be nearer the real one than the gap without."], "structure": {"cell": {"a": 8.637, "b": 8.634, "c": 7.363, "beta": 125.16}, "sites": [["Cd", "4a", 0, 0.1352, 0], ["Zn", "4a", 0.023, 0.3875, 0.4997], ["Te", "4a", 0.1517, 0.1377, 0.7501], ["Se", "4a", 0.1255, 0.3885, 0.2497]], "relaxed_in": "r²SCAN+rVV10", "starting_structure": "a calculated one from the Open Quantum Materials Database"}, "values": {"powder_d_pm_per_V": 36.5, "largest_d_with_pump_and_harmonic_polarised_alike_pm_per_V": 56.0, "light_polarised_for_that_d": "at θ = 55° from z and φ = 0° from x", "d_pm_per_V": {"d32": 43.1, "d31": -42.9, "d11": -6.15, "d13": -3.79, "d12": 0.52, "d33": -0.16}, "refractive_indices_for_light_polarised": {"at θ = 38° from z and φ = 180° from x": 2.658, "along b": 2.684, "at θ = 52° from z and φ = 0° from x": 2.693}, "miller_ratio_pm_per_V": 0.155}, "ground_state": {"method": "r²SCAN+rVV10", "program": "dft", "energy_above_hull_meV_per_atom": 35, "magnetic_order": "none"}, "notes_on_the_results": {"notes": ["Miller's ratio is the powder's d over the cube of the mean linear susceptibility. The run bounds its own numerical error at 0.05 pm/V in an entry of d."]}, "run_times": {"this_property": ["r²SCAN DFPT Raman tensors and χ⁽²⁾ with their ground state (8 atoms, 48 k-points, 648-point k-mesh for the density and further k-points of its own for the field's response): 21 min on 16 vCPUs (Intel Xeon)."]}}